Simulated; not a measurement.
{"formula": "Mg2Te3O8", "space_group": "C2/c", "property": "band gap under pressure", "method": {"name": "r²SCAN, from cells of slightly less and more volume with the shape and atoms relaxed, at 0 K", "program": "dft", "known_error": "In our tests of r²SCAN on nine mostly stiff crystals without moments, the gap's dE/d ln V was on average 1.0 eV from the measured one and its dE/dP 7 meV per GPa, though a soft crystal's error per GPa can be many times that."}, "notes": ["The slopes leave out spin–orbit coupling, which can change them.", "The remaining notes are on the crystal's structure and ground state.", "The gap in r²SCAN is typically 20 to 30% too narrow, by our tests."], "caution": "Some of these results are doubtful; see the notes after them.", "structure": {"cell": {"a": 12.64, "b": 5.232, "c": 11.616, "beta": 98.52}, "sites": [["Mg", "8f", 0.2322, 0.1917, 0.3528], ["Te", "4e", 0, 0.8405, 0.25], ["Te", "8f", 0.1366, 0.1881, 0.0568], ["O", "8f", 0.0804, 0.0659, 0.3528], ["O", "8f", 0.1143, 0.1334, 0.636], ["O", "8f", 0.2005, 0.3544, 0.1926], ["O", "8f", 0.2369, 0.4916, 0.9733]], "relaxed_in": "r²SCAN", "starting_structure": "a calculated one from the Materials Project"}, "values": {"gap_slope_with_pressure_meV_per_GPa": -66.3, "gap_slope_with_log_volume_eV": 3.33, "least_direct_gap_slope_with_log_volume_eV": null, "hydrostatic_bulk_modulus_GPa": 50.3}, "ground_state": {"method": "r²SCAN", "program": "dft", "energy_above_hull_meV_per_atom": 0, "band_gap_eV": 3.93, "band_gap_with_spin_orbit_eV": 3.91, "magnetic_order": "none"}, "notes_on_the_results": {"notes": ["With 2% less and more volume (steps of 0.02 in ln V), and the shape and atoms relaxed, the pressure changes by +1.06 and −0.95 GPa, which is a bulk modulus of 50.3 GPa. Each 1% of volume changes a by 0.34%, b by 0.34% and c by 0.32%, and the angles too.", "The r²SCAN gap changes by −68 meV when squeezed and by +65 meV when stretched, so dE/d ln V is 3.33 eV and dE/dP is −66.3 meV per GPa.", "The least direct gap changes by −46 meV when squeezed and by +16 meV when stretched. Those make no single slope. The squeezed side alone gives a dE/d ln V of 2.29 eV and the stretched side 0.80, and neither counts as a result."]}, "run_times": {"this_property": ["r²SCAN relaxation in a fixed cell, 7 runs (26 atoms, 98 k-points): from 20 s (3 steps) to 41 s (7 steps) on 16 vCPUs (AMD EPYC), summing to 3.6 min.", "r²SCAN single point with band energies, 3 runs (26 atoms, 24 k-points): from 11 s (bands at 28 k-points) to 16 s (bands at 42 k-points) on 16 vCPUs (AMD EPYC), summing to 38 s.", "Together these used 67 vCPU-minutes."]}}